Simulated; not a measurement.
{"formula": "Ni2RhGe", "space_group": "Fmmm", "property": "relaxed structure and formation energy", "method": {"name": "r²SCAN", "program": "dft", "known_error": "On magnetic metals in our tests, it missed measured formation enthalpies by 0.08 eV per atom and volumes by 2% on average. Its competing phases and elements may have used any of our builds. Put on one zero, their energies agreed within 0.13 meV per atom in nine of ten, but about one magnetic run in fifty ended in another state."}, "notes": ["A learned potential took the relaxation's first steps, and DFT finished it. No distortion of lower symmetry was looked for, except any that an order of spins or orbitals brings, so the crystal may be unstable against one.", "The hull is built from a list of measured and predicted phases of these elements, in the same method. Most of those were relaxed by a learned potential and then loosely by DFT, which in a few left the potential's cell as it was.", "In our tests the cohesive energies of 22 transition metals missed by 0.4 eV per atom on average, and a compound carries its elements' errors in proportion.", "The states at the Fermi level are averaged over about 0.1 eV.", "A label such as Ni1 counts that element's sites, in the structure's order.", "The formation energy is relative to ferromagnetic fcc Ni, fcc Rh and diamond Ge.", "Our list of phases has no other structure of this formula, so none was compared.", "r²SCAN can give a metal moments that are too large, or that the real one lacks, and can choose the wrong order."], "values": {"formation_energy_eV_per_atom": -0.263, "energy_above_hull_meV_per_atom": 57, "cohesive_energy_eV_per_atom": 4.92, "band_gap_eV": 0.0, "states_at_fermi_level_per_eV_per_atom": 0.52, "unenhanced_sommerfeld_coefficient_mJ_per_K2_per_mol_of_atoms": 1.23, "density_g_per_cm3": 10.02, "volume_Å3_per_atom": 12.14, "magnetic_order": "ferromagnetic", "kind_of_order_is_decided_in_this_method": true, "net_moment_μB_per_formula_unit": 1.02, "dimensions_of_bonding": 3, "is_polar": false, "nearest_neighbours_Å": {"Ni–Ge": 2.41, "Rh–Ge": 2.48, "Ni–Ni": 2.53}, "neighbours": {"Ni1": "4 Ni at 2.53 Å, 4 Ge at 2.58 Å and 4 Rh at 2.66 Å [cuboctahedron]", "Ni2": "4 Ge (2 at 2.41 and 2 at 2.88 Å), 4 Ni at 2.53 Å and 4 Rh (2 at 2.55 and 2 at 2.63 Å) [cuboctahedron]", "Rh": "4 Ge (2 at 2.48 and 2 at 2.61 Å), 8 Ni (2 at 2.55, 2 at 2.63 and 4 at 2.66 Å) and 1 Rh at 2.98 Å", "Ge": "8 Ni (2 at 2.41, 4 at 2.58 and 2 at 2.88 Å) and 4 Rh (2 at 2.48 and 2 at 2.61 Å) [cuboctahedron]"}, "shortest_distances_of_other_pairs_Å": {"Ge–Ge": 3.37}, "lowest_mixture_of_other_formulas": [{"formula": "NiRhGe", "space_group": "Pnma", "share_of_atoms": 0.75, "formation_energy_eV_per_atom": -0.426, "structure_is_from": "OQMD"}, {"formula": "Ni", "share_of_atoms": 0.25}], "energy_above_that_mixture_meV_per_atom": 57}, "structure": {"cell": {"a": 6.95, "b": 7.35, "c": 7.603}, "sites": [["Ni", "8f", 0.25, 0.25, 0.25], ["Ni", "8i", 0, 0, 0.2269], ["Rh", "8g", 0.2858, 0, 0], ["Ge", "8h", 0, 0.2294, 0]], "relaxed_in": "r²SCAN", "before_relaxation": {"source": "a calculated one from the Alexandria database", "space_group": "Fmmm", "cell": {"a": 6.985, "b": 7.509, "c": 7.651}, "sites": [["Ni", "8f", 0.25, 0.25, 0.25], ["Ni", "8i", 0, 0, 0.2209], ["Rh", "8g", 0.2916, 0, 0], ["Ge", "8h", 0, 0.2293, 0]]}}, "run_times": {"relaxation_and_ground_state": ["The learned potential PET-OMat, first guess at the structure, which DFT may not use (8 atoms): 9 s on 4 vCPUs (Intel Xeon).", "r²SCAN single point, 12 runs: from 8 s (8 atoms, 7×7×7 k-mesh, light settings) to 43 s (16 atoms, 150 k-points, spin-polarised, light settings) on 4 vCPUs (AMD EPYC), summing to 3.9 min.", "r²SCAN single point, 27 runs (spin-polarised): from 11 s (16 atoms, 150 k-points, light settings) to 34 s (16 atoms, 500 k-points) on 16 vCPUs (AMD EPYC), summing to 9.5 min.", "r²SCAN relaxation, 4 runs (spin-polarised): from 17 s (8 atoms, 384 k-points, 6 steps) to 35 s (16 atoms, 192 k-points, 5 steps) on 16 vCPUs (AMD EPYC), summing to 1.8 min.", "r²SCAN single point with band energies (8 atoms, 10×10×10 k-mesh, bands at 366 k-points, spin-polarised): 29 s on 16 vCPUs (AMD EPYC).", "Together these used 3.4 vCPU-hours."]}}